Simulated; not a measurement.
{"series": "Mn adatoms on Ni(111), under strain", "what_changes": "the biaxial strain", "about": "These values are gathered from the members' own records, and the series may have further members that aren't given here. A pair of members is compared in the methods that have both. The methods disagree on it if two put it in opposite orders, each by more than any stated margin, and it's otherwise too close to tell if one is within that margin. Signs are counted likewise. A percentage is null where the mean size is within the margin. Agreement between methods doesn't show that they're right.", "quantities": [{"quantity": "barrier for hopping, in the easiest direction, in eV", "methods_and_checks": [{"for": ["3% of biaxial compression", "1.5% of biaxial compression", "1.5% of biaxial tension", "3% of biaxial tension"], "about": "Plane-wave PAW in the DFT code. Sites and paths were searched on a learned potential that was corrected to each member's first method, and were converged in every semilocal one, while any hybrid's values are single points. A barrier for hopping is the highest saddle on the lowest route that was found from the adatom's lowest site to a copy of it, less that site's energy. On flat faces, mostly of metals, r²SCAN+rVV10's barriers have a median error of 26% against 87 measurements, which misses our mark of 20%. No strained, capped, alloyed or partly covered metal was among them."}, {"for": ["no strain"], "about": "Plane-wave PAW in the DFT code. Sites and paths were searched on a learned potential that was corrected to each member's first method, and were converged in every semilocal one, while any hybrid's values are single points. A barrier for hopping is the highest saddle on the lowest route that was found from the adatom's lowest site to a copy of it, less that site's energy. On flat faces, mostly of metals, r²SCAN+rVV10's barriers have a median error of 26% against 87 measurements, which misses our mark of 20%."}], "members": [{"member": "3% of biaxial compression", "RPBE": 0.041, "r²SCAN+rVV10": 0.056}, {"member": "1.5% of biaxial compression", "RPBE": 0.051, "r²SCAN+rVV10": 0.067}, {"member": "no strain", "RPBE": 0.059, "r²SCAN+rVV10": 0.075}, {"member": "1.5% of biaxial tension", "RPBE": 0.065, "r²SCAN+rVV10": 0.078}, {"member": "3% of biaxial tension", "RPBE": 0.071, "r²SCAN+rVV10": 0.077}], "agreement": {"margin": 0.02, "r²SCAN+rVV10 against RPBE": {"on_each_member's_sign": {"agree": 5, "disagree": 0}, "on_each_pair's_order": {"agree": 2, "disagree": 0, "too_close_to_tell": 8}, "mean_difference": 0.0132, "mean_absolute_difference_as_percent_of_the_mean_size": 23.0, "mean_absolute_difference_in_changes_between_members_as_percent_of_their_mean_size": null}}}, {"quantity": "adsorption energy, in eV", "methods_and_checks": ["Plane-wave PAW in the DFT code. Sites and paths were searched on a learned potential that was corrected to each member's first method, and were converged in every semilocal one, while any hybrid's values are single points. An adsorption energy is from the clean slab and the free atom, and is negative where the atom binds. Against 26 measured adsorption energies of metal atoms, nearly all on metals, r²SCAN+rVV10's median error is 26% (0.53 eV; always guessing the measured median gives 15%), and it binds too strongly in 21. That misses our mark of 10%."], "members": [{"member": "3% of biaxial compression", "RPBE": -2.921, "r²SCAN+rVV10": -3.401}, {"member": "1.5% of biaxial compression", "RPBE": -2.912, "r²SCAN+rVV10": -3.421}, {"member": "no strain", "RPBE": -2.904, "r²SCAN+rVV10": -3.436}, {"member": "1.5% of biaxial tension", "RPBE": -2.904, "r²SCAN+rVV10": -3.428}, {"member": "3% of biaxial tension", "RPBE": -2.906, "r²SCAN+rVV10": -3.389}], "agreement": {"margin": 0.02, "r²SCAN+rVV10 against RPBE": {"on_each_member's_sign": {"agree": 5, "disagree": 0}, "on_each_pair's_order": {"agree": 0, "disagree": 0, "too_close_to_tell": 10}, "mean_difference": -0.506, "mean_absolute_difference_as_percent_of_the_mean_size": 17.4, "mean_absolute_difference_in_changes_between_members_as_percent_of_their_mean_size": null}}}]}